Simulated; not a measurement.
{"formula": "Li2ReCl6", "space_group": "R-3", "property": "band gap and magnetic moments under pressure", "method": {"name": "r²SCAN+rVV10, from cells of slightly less and more volume with the shape and atoms relaxed, at 0 K", "program": "dft", "known_error": "In our tests of r²SCAN on nine mostly stiff crystals without moments, the gap's dE/d ln V was on average 1.0 eV from the measured one and its dE/dP 7 meV per GPa, though a soft crystal's error per GPa can be many times that, and those tests say nothing of a magnet's slopes."}, "notes": ["Its molecules, chains or layers are only weakly bound to one another, so the modulus, and any slope per GPa, is rough.", "The slopes leave out spin–orbit coupling, which can change them.", "The remaining notes are on the crystal's structure and ground state.", "Without a U, the gap in r²SCAN+rVV10 of a compound with moments on an open d shell can be several times too narrow.", "With spin–orbit coupling a gap in r²SCAN+rVV10 is usually too narrow, so it needn't be nearer the real one than the gap without.", "The magnetic orders were compared without spin–orbit coupling, which is strong on Re, and can change which is lowest.", "r²SCAN+rVV10 can choose the wrong magnetic order, or give one to a crystal that really has none."], "caution": "Some of these results are doubtful; see the notes after them.", "structure": {"cell": {"a": 6.192, "c": 17.248}, "sites": [["Li", "6c", 0, 0, 0.3322], ["Re", "3a", 0, 0, 0], ["Cl", "18f", 0.003, 0.3147, 0.0787]], "relaxed_in": "r²SCAN+rVV10", "starting_structure": "a calculated one, made by putting other elements into a structure from the Materials Project or the Crystallography Open Database and relaxing it with the learned potential PET-OMat"}, "values": {"gap_slope_with_pressure_meV_per_GPa": -61.0, "gap_slope_with_log_volume_eV": 1.06, "least_direct_gap_slope_with_log_volume_eV": 0.86, "log_moment_slope_with_log_volume": 0.06, "hydrostatic_bulk_modulus_GPa": 17.5}, "ground_state": {"method": "r²SCAN+rVV10", "program": "dft", "energy_above_hull_meV_per_atom": 0, "band_gap_eV": 1.91, "band_gap_with_spin_orbit_eV": 1.73, "magnetic_order": "antiferromagnetic"}, "notes_on_the_results": {"notes": ["With 2% less and more volume (steps of 0.02 in ln V), and the shape and atoms relaxed, in the same magnetic order, the pressure changes by +0.38 and −0.32 GPa, which is a bulk modulus of 17.5 GPa. Each 1% of volume changes a by 0.20% and c by 0.60%.", "The r²SCAN+rVV10 gap changes by −22 meV when squeezed and by +21 meV when stretched, so dE/d ln V is 1.06 eV and dE/dP is −61.0 meV per GPa.", "The least direct gap changes by −18 meV when squeezed and by +17 meV when stretched, so its dE/d ln V is 0.86 eV and its dE/dP is −49.5 meV per GPa.", "The integral of the spin density's size, which is 0.36 μB per atom, changes by −0.12% when squeezed and by +0.11% when stretched, so d ln m/d ln V is 0.06.", "A slope of under 1 eV in the volume is within the method's error, so even its sign is unsure."]}, "run_times": {"this_property": ["r²SCAN+rVV10 relaxation in a fixed cell, 9 runs (18 atoms, 96 k-points, spin-polarised): from 10 s (2 steps) to 87 s (4 steps) on 16 vCPUs, summing to 6.0 min.", "r²SCAN+rVV10 single point with band energies, 3 runs (18 atoms, 96 k-points, bands at 69 k-points, spin-polarised): 31 to 36 s each on 16 vCPUs (Intel Xeon), summing to 1.7 min.", "Together these used 2.0 vCPU-hours."]}}